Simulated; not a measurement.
{"formula": "LiSrLa7Co2O16", "space_group": "P1", "property": "electric field gradients and quadrupole couplings", "method": {"name": "r²SCAN+U (U = 2.3 eV on Co)", "program": "dft", "known_error": "In our tests on 74 crystals, none a known magnet or with a U, 83 quadrupole couplings lay typically 10% from the measured ones, but small ones can be far off, and in four salts with nearly degenerate d orbitals Fe's Mössbauer splittings were mostly 1.6 to 3 times too large."}, "notes": ["The gradients are for atoms at rest. Vzz is the tensor's principal value of largest size. A coupling is the size of eQVzz/h, for the isotope's tabulated quadrupole moment Q (Stone, IAEA, INDC(NDS)-0833, 2021). A site's number counts its element's sites in the structure's order.", "The gradients are those of the magnetic state, whose order, uneven filling of the orbitals or slight distortion can give a site a gradient or an asymmetry that the structure's symmetry forbids. Where it makes a site's atoms differ, the largest is given. An NQR line leaves out the hyperfine field of that order, which would split it.", "The remaining notes are on the crystal's structure and ground state.", "In our tests on oxides, the gap in r²SCAN with a U missed measured ones by 0.5 eV on average, and was about as often too wide as too narrow.", "r²SCAN+U can choose the wrong magnetic order, or give one to a crystal that really has none."], "caution": "Some of these results are doubtful; see the notes after them.", "values": {"sites": {"Li": {"Vzz_1e21_V_per_m2": 0.044, "asymmetry": 0.47, "isotope": "7Li", "quadrupole_coupling_size_MHz": 0.043, "highest_NQR_line_MHz": 0.022}, "Sr": {"Vzz_1e21_V_per_m2": 3.23, "asymmetry": 0.58, "isotope": "87Sr", "quadrupole_coupling_size_MHz": 23.8, "highest_NQR_line_MHz": 3.86}, "La1": {"Vzz_1e21_V_per_m2": -4.7, "asymmetry": 0.82, "isotope": "139La", "quadrupole_coupling_size_MHz": 23.4, "highest_NQR_line_MHz": 4.65}, "La2": {"Vzz_1e21_V_per_m2": -16.1, "asymmetry": 0.14, "isotope": "139La", "quadrupole_coupling_size_MHz": 80.0, "highest_NQR_line_MHz": 17.1}, "La3": {"Vzz_1e21_V_per_m2": -8.65, "asymmetry": 0.44, "isotope": "139La", "quadrupole_coupling_size_MHz": 43.1, "highest_NQR_line_MHz": 9.05}, "La4": {"Vzz_1e21_V_per_m2": -16.3, "asymmetry": 0.13, "isotope": "139La", "quadrupole_coupling_size_MHz": 81.3, "highest_NQR_line_MHz": 17.4}, "La5": {"Vzz_1e21_V_per_m2": -14.2, "asymmetry": 0.29, "isotope": "139La", "quadrupole_coupling_size_MHz": 70.7, "highest_NQR_line_MHz": 15.0}, "La6": {"Vzz_1e21_V_per_m2": -6.47, "asymmetry": 0.2, "isotope": "139La", "quadrupole_coupling_size_MHz": 32.2, "highest_NQR_line_MHz": 6.87}, "La7": {"Vzz_1e21_V_per_m2": -16.5, "asymmetry": 0.19, "isotope": "139La", "quadrupole_coupling_size_MHz": 82.1, "highest_NQR_line_MHz": 17.5}, "Co1": {"Vzz_1e21_V_per_m2": -7.61, "asymmetry": 0.64, "Vzz_axis": "towards a neighbouring O", "isotope": "59Co", "quadrupole_coupling_size_MHz": 77.3, "highest_NQR_line_MHz": 15.9}, "Co2": {"Vzz_1e21_V_per_m2": -7.4, "asymmetry": 0.64, "Vzz_axis": "towards a neighbouring O", "isotope": "59Co", "quadrupole_coupling_size_MHz": 75.1, "highest_NQR_line_MHz": 15.4}, "O1": {"Vzz_1e21_V_per_m2": 7.17, "asymmetry": 0.3, "isotope": "17O", "quadrupole_coupling_size_MHz": 4.44, "highest_NQR_line_MHz": 1.31}, "O2": {"Vzz_1e21_V_per_m2": 7.25, "asymmetry": 0.24, "isotope": "17O", "quadrupole_coupling_size_MHz": 4.49, "highest_NQR_line_MHz": 1.33}, "O3": {"Vzz_1e21_V_per_m2": 7.17, "asymmetry": 0.29, "isotope": "17O", "quadrupole_coupling_size_MHz": 4.44, "highest_NQR_line_MHz": 1.31}, "O4": {"Vzz_1e21_V_per_m2": 7.47, "asymmetry": 0.31, "isotope": "17O", "quadrupole_coupling_size_MHz": 4.63, "highest_NQR_line_MHz": 1.36}, "O5": {"Vzz_1e21_V_per_m2": 7.7, "asymmetry": 0.32, "isotope": "17O", "quadrupole_coupling_size_MHz": 4.77, "highest_NQR_line_MHz": 1.4}, "O6": {"Vzz_1e21_V_per_m2": 7.26, "asymmetry": 0.23, "isotope": "17O", "quadrupole_coupling_size_MHz": 4.5, "highest_NQR_line_MHz": 1.34}, "O7": {"Vzz_1e21_V_per_m2": 7.7, "asymmetry": 0.29, "isotope": "17O", "quadrupole_coupling_size_MHz": 4.77, "highest_NQR_line_MHz": 1.41}, "O8": {"Vzz_1e21_V_per_m2": 7.45, "asymmetry": 0.29, "isotope": "17O", "quadrupole_coupling_size_MHz": 4.61, "highest_NQR_line_MHz": 1.36}, "O9": {"Vzz_1e21_V_per_m2": 7.96, "asymmetry": 0.06, "isotope": "17O", "quadrupole_coupling_size_MHz": 4.93, "highest_NQR_line_MHz": 1.48}, "O10": {"Vzz_1e21_V_per_m2": 7.45, "asymmetry": 0.15, "isotope": "17O", "quadrupole_coupling_size_MHz": 4.61, "highest_NQR_line_MHz": 1.38}, "O11": {"Vzz_1e21_V_per_m2": -3.08, "asymmetry": 0.18, "isotope": "17O", "quadrupole_coupling_size_MHz": 1.91, "highest_NQR_line_MHz": 0.569}, "O12": {"Vzz_1e21_V_per_m2": -3.72, "asymmetry": 0.18, "isotope": "17O", "quadrupole_coupling_size_MHz": 2.3, "highest_NQR_line_MHz": 0.686}, "O13": {"Vzz_1e21_V_per_m2": -3.59, "asymmetry": 0.05, "isotope": "17O", "quadrupole_coupling_size_MHz": 2.22, "highest_NQR_line_MHz": 0.665}, "O14": {"Vzz_1e21_V_per_m2": -3.18, "asymmetry": 0.14, "isotope": "17O", "quadrupole_coupling_size_MHz": 1.97, "highest_NQR_line_MHz": 0.588}, "O15": {"Vzz_1e21_V_per_m2": 7.17, "asymmetry": 0.04, "isotope": "17O", "quadrupole_coupling_size_MHz": 4.44, "highest_NQR_line_MHz": 1.33}, "O16": {"Vzz_1e21_V_per_m2": 8.09, "asymmetry": 0.04, "isotope": "17O", "quadrupole_coupling_size_MHz": 5.01, "highest_NQR_line_MHz": 1.5}}}, "structure": {"cell": {"a": 6.879, "b": 7.55, "c": 7.552, "alpha": 90.71, "beta": 105.67, "gamma": 105.75}, "sites": [["Li", "1a", -0.0162, -0.0041, -0.0039], ["Sr", "1a", 0.7276, 0.1781, 0.6867], ["La", "1a", 0.2678, 0.3265, 0.8054], ["La", "1a", 0.2715, 0.3221, 0.3221], ["La", "1a", 0.2783, 0.8232, 0.3175], ["La", "1a", 0.2843, 0.8153, 0.8188], ["La", "1a", 0.7308, 0.1885, 0.1928], ["La", "1a", 0.7307, 0.6762, 0.1877], ["La", "1a", 0.7407, 0.6742, 0.6784], ["Co", "1a", 0.0053, 0.9992, 0.5035], ["Co", "1a", 0.0059, 0.4999, 0.0026], ["O", "1a", 0.0112, 0.5083, 0.2449], ["O", "1a", 0.0002, 0.9964, 0.2587], ["O", "1a", 0.0139, 0.7605, 0.498], ["O", "1a", 0, 0.2388, 0.5035], ["O", "1a", 0.0125, 0.2593, 0.0046], ["O", "1a", 0.0046, 0.7428, 0.004], ["O", "1a", 0.0146, 0.0009, 0.748], ["O", "1a", 0.0057, 0.4985, 0.7618], ["O", "1a", 0.3197, 0.0821, 0.5777], ["O", "1a", 0.3237, 0.5839, 0.078], ["O", "1a", 0.3702, 0.0724, 0.1155], ["O", "1a", 0.3826, 0.5763, 0.6129], ["O", "1a", 0.6267, 0.4286, 0.3828], ["O", "1a", 0.6453, 0.907, 0.918], ["O", "1a", 0.6826, 0.9099, 0.4237], ["O", "1a", 0.6851, 0.4192, 0.9304]], "relaxed_in": "r²SCAN+U (U = 2.3 eV on Co)", "starting_structure": "a calculated one from the Materials Project"}, "ground_state": {"method": "r²SCAN+U", "program": "dft", "energy_above_hull_meV_per_atom": 22, "magnetic_order": "ferrimagnetic"}, "notes_on_the_results": {"notes": ["By Löwdin's projections, Co1's d orbitals hold 7.12 electrons, and dxy + dx²−y² − (dxz + dyz)/2 − dz² is −0.54, with z along the axis of Vzz; Co2's d orbitals hold 7.12 electrons, and dxy + dx²−y² − (dxz + dyz)/2 − dz² is −0.54, with z along the axis of Vzz. These counts move charge from anions to cations, so they compare only between sites with like neighbours, and to about 0.03 electron. A positive imbalance makes Vzz more positive, but uneven p orbitals, which aren't counted, often outweigh it.", "Where the asymmetry is near 1, Vzz's sign and axis say little.", "The remaining notes are on the crystal's structure and ground state.", "Its opposed Co moments are equal, as in an antiferromagnet, and it counts as ferrimagnetic only because no symmetry relates their sites.", "The electrons with a U may settle in several states, and this is the lowest that a search found in this cell."]}, "run_times": {"this_property": ["r²SCAN+U single point with electric field gradients (27 atoms, 144 k-points, spin-polarised): 5.0 min on 16 vCPUs (Intel Xeon).", "r²SCAN+U single point (27 atoms, 144 k-points, spin-polarised): 5.0 min on 16 vCPUs (Intel Xeon).", "Together these used 2.7 vCPU-hours."]}}